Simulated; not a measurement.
{"formula": "KCuCrF6", "space_group": "Pnma", "property": "a calculation that gave no result", "of": {"calculation": "magnetocrystalline anisotropy", "settings": {"functional": "r2SCAN", "self-consistent": false}}, "method": {"name": "magnetocrystalline anisotropy, for the crystal as relaxed in r²SCAN+U (U = 3 eV on Cu and 1 eV on Cr)", "program": "dft"}, "notes": ["The remaining notes are on the crystal's structure and ground state.", "A measured crystal that otherwise matches it is reported with a distortion to a lower symmetry, which the calculated one lacks.", "In our tests on five chlorides and bromides, the gap in r²SCAN with a U was up to 1.5 eV too narrow. We have tested no fluoride, whose gap may be several eV too narrow.", "r²SCAN+U can choose the wrong magnetic order, or give one to a crystal that really has none."], "structure": {"cell": {"a": 6.718, "b": 7.279, "c": 9.881}, "sites": [["K", "4c", 0.0009, 0.25, 0.3866], ["Cu", "4c", 0.1767, 0.25, 0.7364], ["Cr", "4a", 0, 0, 0], ["F", "4c", 0.0866, 0.25, 0.0211], ["F", "4c", 0.417, 0.25, 0.833], ["F", "8d", 0.1127, 0.5044, 0.8234], ["F", "8d", 0.2484, 0.067, 0.5721]], "relaxed_in": "r²SCAN+U (U = 3 eV on Cu and 1 eV on Cr)", "starting_structure": "a measured one from the Crystallography Open Database"}, "ground_state": {"method": "r²SCAN+U", "program": "dft", "energy_above_hull_meV_per_atom": 0, "magnetic_order": "antiferromagnetic"}, "notes_on_the_results": {"notes": ["The anisotropy is not settled, since the spins' response to spin–orbit coupling comes out unstable. An unstable response may be the method's fault, or the calculated collinear order may be no minimum.", "The remaining notes are on the crystal's structure and ground state.", "The crystal's relaxation began in space group P2_1/c with 36 atoms in the primitive cell, and ended within 0.03 Å of the higher symmetry of space group Pnma."]}, "run_times": {"this_calculation": ["r²SCAN single point with force-theorem magnetic anisotropy, stopped by an error, 3 runs (72 atoms, 18 k-points, spin-polarised): 6.7 to 17 min each on 16 vCPUs (AMD EPYC), summing to 36 min."]}}